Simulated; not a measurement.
{"property": "how strain changes a hop's barrier", "host": "rock-salt MgO", "formula": "MgO", "defect": "Na on a site of Mg paired with a vacancy of Mg", "symbol": "Na_Mg–v_Mg", "method": "Plane-wave PAW DFT, in a supercell of 160 sites with one k-point away from Γ, Gaussian smearing of 0.01 eV and no symmetry, at 0 K and without vibrations, dispersion or spin–orbit coupling. The starts are the lowest form and the highest saddle of the lowest path for long-range travel that a search with elastic bands had found in r²SCAN, without strain and with an older build. That path keeps the vacancy within 4.3 Å of the guest. r²SCAN relaxed the atoms to 0.005 eV/Å without strain, and to 0.01 at each strain of the series. The saddle, to twice those forces, came from a minimum-mode search that tested its curvature and order once but not its ends, and was mostly followed by relaxations across that mode and our own Newton steps along it. HSE06 and PBEsol each moved the atoms again, without strain. Each method has its own lattice and elastic constants, and its cutoff's middle is 570 eV in r²SCAN, 510 eV in HSE06 and 510 eV in PBEsol. Each relaxed cell was searched for lower electronic states. A strained one starts from the unstrained structure and magnetic order, so another form may come lower under strain. Dipoles come from the stress less the perfect supercell's, averaged over the defect's own symmetry. Charged formation energies have Kumagai and Oba's correction, with r²SCAN's static permittivity and its slope in the strain. Their dipoles take the band edge's own slope, in place of the program's estimated offset. A barrier is a plain difference of energies.", "known_error": "This kind missed its check against measurements. The main methods missed five measured migration volumes, all small, by 93% of their mean size on average. Only one was in a host with a gap, germanium, where r²SCAN has the right sign but over twice the size. No saddle's anisotropy was checked. A migration volume can depend on the supercell's size, mostly in oxides and Ge. In r²SCAN a larger supercell changed 13 of 77 migration volumes by over 10% and 0.5 Å³, with a median of 19% among those. Ten of them were among the 32 in oxides, and two among the five in Ge.", "definitions": "Strain and stress are positive in tension. The conventional cell's a lies along x and its b in the plane of x and y, and tensors are listed as xx, yy, zz, yz, xz and xy. The elastic dipole is minus the formation energy's slope in the strain, with the atoms' chemical potentials fixed. The relaxation volume is that energy's slope in the pressure, where 1 Å³ is 6.24 meV/GPa. It's the crystal's change of volume at a fixed number of sites. An atom's listed neighbours are only its nearest, and may leave out bonds that are over about a tenth longer. So these volumes and the series leave out the new site that a vacancy's atom may take elsewhere, which its formation volume and enthalpy would include. A charged defect's values depend on where its electrons go, and have the Fermi level tied to the valence band's top unless they name the conduction band. Where a strain splits either edge, dipoles and slopes take its mean. The barrier is the saddle's energy over the lowest form's, which needn't lie beside it, and leaves out the defect's formation. The migration dipole is the saddle's less the mean over the lowest form's orientations, and a positive migration volume means that pressure raises the barrier. Under biaxial strain the crystal is a film on the named plane with a free face, and under uniaxial stress a bar along the named direction with free sides, both by linear elasticity. Slopes are for the printed orientation under each equivalent plane or direction. The series takes at each sign the one that lowers the energy most, as if the defect could turn, and does so for the form and the saddle separately, so it gives the easiest copy of this hop, which needn't be enough for long-range travel. The barrier's slopes hold only while a strain splits the lowest form's orientations by less than kT.", "notes": ["The guest and the vacancy have formal charges of one sign, so the pair may not stay together.", "Another saddle on the path lay within 0.15 eV of this one, and could become the highest under strain.", "Another form lay within 0.15 eV of the lowest, and could fall below it under strain.", "At the charge -3: In the search this pair lay above its separated parts at every Fermi level, so it isn't bound, and would last only while they can't move.", "This charge needn't be the stable one at a given Fermi level.", "In r²SCAN the correction for the charge's images gives +5 Å³ of the relaxation volume of the lowest form, which is less sure for that.", "In r²SCAN the correction for the charge's images gives +5 Å³ of the relaxation volume of the saddle, which is less sure for that."], "host_crystal": {"space_group": "Fm-3m", "a_b_c_Å": {"r²SCAN": [4.204, 4.204, 4.204], "HSE06": [4.202, 4.202, 4.202], "PBEsol": [4.215, 4.215, 4.215]}, "volume_per_atom_Å3": {"r²SCAN": 9.29, "HSE06": 9.27, "PBEsol": 9.36}, "bulk_modulus_GPa": {"r²SCAN": 167, "HSE06": 167, "PBEsol": 157}, "elastic_constants_in_r²SCAN_GPa": {"C11": 310, "C12": 95, "C44": 157}, "band_gap_eV": {"r²SCAN": 5.69, "HSE06": 6.55, "PBEsol": 4.62}, "gap_under_pressure_meV_per_GPa": {"r²SCAN": 61.2, "HSE06": 64.5, "PBEsol": 61.0}}, "lowest_form": {"charge": -3, "net_spin_μB": 0, "structure_in_r²SCAN": {"point_group_within_0.1_Å": "mm2", "in_words": "One Na has 6 O at 2.19 to 2.28 Å and 11 Mg at 2.84 to 3.02 Å, and lies on a site of Mg, which in the perfect crystal has 6 neighbours at a mean 2.10 Å. A site of Mg, which in the perfect crystal has 6 neighbours at a mean 2.10 Å, is empty, with 6 O at 2.24 to 2.27 Å from its middle.", "nearest_atoms_Å": ["Na -1.02 -1.02 0.00", "O 1.16 -1.25 0.00", "O -1.25 1.16 0.00", "O -1.08 -1.08 -2.21", "O -1.08 -1.08 2.21", "O 1.02 1.03 2.24", "O 1.03 1.03 -2.24", "O 3.28 1.03 0.00", "O 1.03 3.28 0.00", "O -1.09 -3.30 0.00", "O -3.30 -1.09 0.00", "Mg -1.01 1.01 1.99", "Mg 1.01 -1.01 -1.99", "Mg -1.01 1.01 -1.99", "Mg 1.00 -1.01 1.99", "Mg -3.15 -1.07 2.07", "Mg -1.07 -3.15 -2.08", "Mg -3.15 -1.07 -2.08", "Mg -1.07 -3.15 2.08", "Mg -3.19 1.01 0.00"]}, "Bader_charges_and_volumes_in_r²SCAN": "Na +0.83 e and 6.3 Å³; the perfect host's Mg +1.74 e and 4.4 Å³; the perfect host's O -1.74 e and 14.1 Å³", "elastic_dipole_eV": {"r²SCAN": [13.8, 13.8, 12.9, 0.0, 0.0, -1.1], "HSE06": [14.6, 14.6, 13.7, 0.0, 0.0, -1.1], "PBEsol": [13.0, 13.0, 12.2, 0.0, 0.0, -1.0]}, "relaxation_volume_Å3": {"r²SCAN": 13.0, "HSE06": 13.7, "PBEsol": 12.9}, "relaxation_volume_with_the_Fermi_level_at_the_conduction_band_Å3": {"r²SCAN": -16.4, "HSE06": -17.3, "PBEsol": -16.3}}, "saddle": {"charge": -3, "net_spin_μB": 0, "structure_in_r²SCAN": {"point_group_within_0.1_Å": "mmm", "in_words": "One Na lies between the sites, with 2 O at 1.93 Å and 4 Mg at 2.55 to 2.56 Å. A site of Mg, which in the perfect crystal has 6 neighbours at a mean 2.10 Å, is empty, with 4 O at 2.17 to 2.25 Å and 2 O at 2.44 Å from its middle. A second has the same distances. The host's other largest moves are O by 0.45 Å and O by 0.45 Å.", "nearest_atoms_Å": ["Na 0.00 0.00 0.00", "O -1.36 1.37 0.00", "O 1.36 -1.37 0.00", "O 1.02 1.02 2.17", "O -1.02 -1.02 -2.17", "O 1.02 1.02 -2.17", "O -1.02 -1.02 2.17", "O -3.30 -1.04 0.00", "O 3.30 1.04 0.00", "O 1.04 3.31 0.00", "O -1.04 -3.31 0.00", "Mg -1.07 1.08 -2.05", "Mg 1.07 -1.08 2.05", "Mg -1.08 1.08 2.05", "Mg 1.08 -1.08 -2.05"]}, "Bader_charges_and_volumes_in_r²SCAN": "Na +0.83 e and 7.1 Å³", "elastic_dipole_eV": {"r²SCAN": [20.4, 20.4, 11.4, 0.0, 0.0, -9.0], "HSE06": [21.1, 21.1, 12.4, 0.0, 0.0, -8.8], "PBEsol": [19.3, 19.3, 11.0, 0.0, 0.0, -8.4]}, "relaxation_volume_Å3": {"r²SCAN": 16.7, "HSE06": 17.4, "PBEsol": 16.8}, "relaxation_volume_with_the_Fermi_level_at_the_conduction_band_Å3": {"r²SCAN": -12.7, "HSE06": -13.5, "PBEsol": -12.5}}, "hop": {"largest_moves_between_its_ends": "Na by (2.0, 2.0, 0.0) Å", "barrier_eV": {"r²SCAN": 1.76, "HSE06": 1.71, "PBEsol": 1.64}, "migration_dipole_eV": {"r²SCAN": [7.0, 7.0, -2.1, 0.0, 0.0, -9.0], "HSE06": [6.8, 6.8, -1.9, 0.0, 0.0, -8.8], "PBEsol": [6.6, 6.6, -1.7, 0.0, 0.0, -8.4]}, "migration_volume_Å3": {"r²SCAN": 3.8, "HSE06": 3.8, "PBEsol": 3.9}, "slopes_of_the_barrier": {"meV_per_%_of_biaxial_strain": {"(0 0 1)": {"r²SCAN": -152, "HSE06": -148, "PBEsol": -143}, "(0 1 0), (1 0 0)": {"r²SCAN": -6, "HSE06": -6, "PBEsol": -8}}, "meV_per_%_of_strain_under_uniaxial_stress": {"[1 1 0]": {"r²SCAN": 22, "HSE06": 22, "PBEsol": 22}, "[1 -1 0]": {"r²SCAN": -166, "HSE06": -163, "PBEsol": -156}, "[1 0 -1], [0 1 1], [1 0 1], [0 1 -1]": {"r²SCAN": -3, "HSE06": -3, "PBEsol": -4}}}, "classical_rates_with_an_assumed_prefactor_of_1e13_per_s": {"at_400_°C": {"log10_of_hops_per_s": {"r²SCAN": -0.2, "HSE06": 0.2, "PBEsol": 0.7}, "factor_at_1_GPa_of_pressure": {"r²SCAN": 0.67, "HSE06": 0.67, "PBEsol": 0.66}, "range_of_the_methods_in_decades": 0.9}}}, "agreement_of_the_methods": "Each of the defect's volumes and slopes has 3 methods. Of the 8 that aren't close to zero, they agree on every sign, and their range is a median 5% of the largest size.", "series_in_r²SCAN": {"hydrostatic_pressure": {"volume_change_%": [-1.5, 0.0, 1.5], "pressure_GPa": [2.58, 0.0, -2.42], "lowest_form": {"mean_distance_from_Na_to_its_6_nearest_O_Å": [2.213, 2.227, 2.24], "mean_distance_from_an_empty_site_of_Mg_to_its_neighbours_Å": [2.239, 2.255, 2.271]}, "saddle": {"mean_distance_from_Na_to_its_2_nearest_O_Å": [1.922, 1.932, 1.941], "mean_distance_from_an_empty_site_of_Mg_to_its_neighbours_Å": [2.271, 2.286, 2.3]}, "barrier_eV": [1.818, 1.758, 1.699]}, "biaxial_strain_on_(0 0 1)_unless_another_is_named": {"strain_%": [-2.0, -1.0, 0.0, 1.0, 2.0], "stress_GPa": [-7.88, -3.7, 0.0, 3.26, 6.12], "volume_change_per_unit_strain": 1.39, "lowest_form": {"plane": ["(0 1 0)", "(0 1 0)", null, "(0 0 1)", "(0 0 1)"], "mean_distance_from_Na_to_its_6_nearest_O_Å": [2.203, 2.215, 2.227, 2.24, 2.253], "mean_distance_from_an_empty_site_of_Mg_to_its_neighbours_Å": [2.226, 2.241, 2.255, 2.27, 2.284]}, "saddle": {"plane": ["(0 1 0)", "(0 1 0)", null, "(0 0 1)", "(0 0 1)"], "mean_distance_from_Na_to_its_2_nearest_O_Å": [1.925, 1.928, 1.932, 1.95, 1.968], "mean_distance_from_an_empty_site_of_Mg_to_its_neighbours_Å": [2.258, 2.272, 2.286, 2.298, 2.311]}, "barrier_eV": [1.749, 1.761, 1.758, 1.621, 1.495]}, "uniaxial_stress_along_[1 1 0]_unless_another_is_named": {"strain_%": [-1.0, 0.0, 1.0], "stress_GPa": [-3.4, 0.0, 3.19], "volume_change_per_unit_strain": 0.66, "lowest_form": {"direction": ["[1 1 0]", null, "[1 -1 0]"], "mean_distance_from_Na_to_its_6_nearest_O_Å": [2.222, 2.227, 2.234], "mean_distance_from_an_empty_site_of_Mg_to_its_neighbours_Å": [2.249, 2.255, 2.263]}, "saddle": {"direction": ["[1 1 0]", null, "[1 -1 0]"], "mean_distance_from_Na_to_its_2_nearest_O_Å": [1.928, 1.932, 1.945], "mean_distance_from_an_empty_site_of_Mg_to_its_neighbours_Å": [2.279, 2.286, 2.291]}, "barrier_eV": [1.743, 1.758, 1.612]}}, "run_times": ["r²SCAN relaxation and search for lower states of the perfect supercell, in the DFT code (160 atoms): 104 s on 8 vCPUs (AMD EPYC).", "r²SCAN relaxation and search for lower states, in the DFT code (159 atoms): 126 s on 8 vCPUs (AMD EPYC).", "r²SCAN relaxations and searches for lower states under strain of the perfect supercell, in the DFT code, 5 runs (160 atoms): 143 to 324 s each on 8 vCPUs (AMD EPYC).", "r²SCAN relaxations and searches for lower states under strain, in the DFT code (159 atoms): 1,244 s on 8 vCPUs (AMD EPYC).", "r²SCAN saddle search and search for lower states, in the DFT code (159 atoms): 478 s on 8 vCPUs (AMD EPYC).", "r²SCAN saddle searches and searches for lower states under strain, in the DFT code (159 atoms): 840 s on 8 vCPUs (AMD EPYC).", "HSE06 relaxation and search for lower states of the perfect supercell, in the DFT code (160 atoms): 27 s on one H100.", "HSE06 relaxation and search for lower states, in the DFT code (159 atoms): 28 s on one H100.", "HSE06 saddle search and search for lower states, in the DFT code (159 atoms): 25 s on one H100.", "PBEsol relaxation and search for lower states of the perfect supercell, in the DFT code (160 atoms): 60 s on 8 vCPUs (AMD EPYC).", "PBEsol relaxation and search for lower states, in the DFT code (159 atoms): 66 s on 8 vCPUs (AMD EPYC).", "PBEsol saddle search and search for lower states, in the DFT code (159 atoms): 84 s on 8 vCPUs (AMD EPYC)."]}